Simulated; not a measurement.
{"material": "amorphous Sb₁₇As₁₃Te₇₀", "nominal_atomic_percent": {"As": 13.0, "Sb": 17.0, "Te": 70.0}, "how_its_cells_were_made": "A learned potential (a NEP) cooled 6 melts of about 100 atoms (starting temperature 1200 K) at 0.7 to 2.1 K/ps, under 0.3 GPa, and another, PET-MAD, annealed them. VASP, in r²SCAN+rVV10 without spin, then relaxed each glass's atoms and volume at 0 K. The melts were cooled under a load, which was chosen to bring six trial glasses near their measured densities. So fast a quench leaves more disorder than a real glass has, and the composition may really crystallise or unmix.", "remarks": ["Some of these results are doubtful; see the notes after them."], "cell": "Number 1 of 5. One cell's values scatter about the glass's.", "atoms_in_the_cell": {"As": 13, "Sb": 17, "Te": 70}, "structure": {"method": "A learned potential's quench, last relaxed in r²SCAN+rVV10 by our DFT code.", "cubic_cell_side_angstrom": 15.151, "positions_angstrom": {"As": [[7.05, 4.53, 3.13], [8.88, 5.92, 9.49], [3.24, 5.31, 10.31], [8.1, 2.29, 5.05], [13.36, 5.28, 1.23], [8.76, 11.06, 13.51], [8.89, 3.54, 11.97], [11.55, 7.66, 11.33], [11.39, 5.98, 9.43], [14.06, 15.03, 6.01], [0.01, 7.03, 11.26], [10.67, 10.73, 6.21], [11.89, 1.97, 8.57]], "Sb": [[14.7, 10.26, 6.76], [12.61, 8.19, 3.71], [1.2, 2.33, 3.56], [9.68, 2.78, 0.78], [5.02, 6.05, 6.29], [6.11, 4.99, 14.34], [15.04, 12.5, 14.37], [13.99, 0.92, 12.89], [5.29, 11.47, 0.0], [8.43, 8.11, 7.9], [2.87, 1.61, 12.67], [10.77, 2.05, 4.63], [5.9, 5.81, 10.43], [10.89, 13.56, 11.91], [7.39, 0.37, 3.25], [1.42, 10.41, 2.71], [7.27, 0.57, 6.92]], "Te": [[12.69, 2.81, 0.67], [6.35, 6.62, 1.67], [1.82, 7.45, 7.33], [3.51, 6.92, 2.7], [5.45, 10.8, 10.45], [1.13, 2.16, 0.65], [6.62, 2.47, 1.18], [9.66, 1.36, 13.27], [11.44, 14.9, 6.22], [10.03, 0.21, 2.17], [5.41, 7.4, 12.91], [9.83, 4.83, 3.0], [14.7, 5.97, 7.78], [12.98, 6.26, 13.14], [7.6, 9.49, 0.12], [0.84, 4.9, 0.91], [2.3, 13.23, 8.33], [14.13, 10.56, 1.2], [1.13, 14.52, 12.24], [1.07, 3.59, 6.65], [2.54, 7.84, 10.02], [5.66, 8.23, 8.66], [3.2, 9.26, 0.09], [9.65, 10.64, 2.34], [11.21, 10.69, 14.49], [13.8, 8.31, 9.42], [6.42, 12.01, 8.11], [4.08, 4.17, 4.2], [2.88, 5.43, 12.9], [9.54, 13.35, 9.38], [3.98, 14.26, 0.27], [2.57, 0.01, 4.44], [11.88, 11.41, 3.97], [2.03, 10.56, 13.11], [4.05, 12.03, 6.56], [5.44, 12.18, 2.72], [0.83, 7.82, 3.78], [0.83, 3.49, 12.22], [6.29, 3.13, 11.83], [12.1, 3.75, 10.62], [7.53, 6.54, 5.19], [6.54, 9.92, 3.97], [13.84, 1.03, 3.66], [0.72, 12.09, 4.97], [5.8, 3.86, 8.01], [5.25, 15.0, 9.57], [4.71, 13.32, 11.77], [3.26, 1.79, 9.89], [14.85, 8.52, 13.39], [12.54, 11.79, 7.76], [10.19, 7.82, 2.14], [8.69, 4.09, 7.58], [11.44, 8.17, 6.29], [12.44, 11.17, 12.02], [7.11, 14.85, 12.64], [7.87, 13.26, 14.78], [9.58, 9.71, 9.99], [9.01, 5.29, 14.05], [8.01, 13.47, 5.54], [12.78, 14.45, 14.83], [0.83, 11.08, 9.18], [4.01, 9.03, 4.6], [1.5, 13.74, 1.28], [4.48, 1.65, 5.69], [8.98, 7.88, 12.09], [11.63, 3.95, 6.71], [14.83, 1.64, 7.95], [9.23, 1.05, 9.16], [13.24, 5.38, 3.89], [12.9, 14.88, 10.5]]}}, "density": {"method": "The volume that VASP's r²SCAN+rVV10 gave after the learned potential's quench.", "known_error": "It was about 4% under the measured density in 32 chalcogenide glasses and films.", "g_per_cm3": 5.72}, "thermal_conductivity": {"method": "Calculated by the harmonic theory of Allen and Feldman, in r²SCAN+rVV10 without spin, by our plane-wave PAW DFT code. That relaxed the cell's atoms again at its volume, to 0.003 eV/Å, and found its force constants by perturbation theory, at 300 eV and Γ. They were interpolated to 4×4×4 wavevectors. The long-ranged forces of the Born charges are left out in this cell, where the filled and empty levels at that k-point, which may be a defect's, lie within 0.5 eV, and the levels there are smeared by 0.05 eV. A mode's diffusivity sums its couplings to the others by the heat flux, and we gave that sum's delta function a Gaussian's standard deviation of 0.27 meV, which is four spacings of the lower half of the modes. The modes have Bose–Einstein statistics, and the structure is frozen at every temperature. Anharmonicity, the long free paths of sound waves, any electrons' heat and a film's interfaces are left out.", "known_error": "It usually reads low, and it failed its check on changes. For about 35 chalcogenide glasses and films at room temperature, it gave a median of about 0.75 of the measured value, and 0.6 to 1.15 for eight in ten. Most bulk selenides read about 0.7, as did Ge₂Sb₂Te₅, the best-measured film, while one laboratory's films and two Te-rich glasses mostly read high. It followed the changes among bulk Ge–Ga–Se glasses, but among like tellurides it did worse than assuming none. Other temperatures are unchecked, and many such glasses soften or crystallise below 600 K.", "at_300_k_w_per_m_k": 0.145, "along_x_y_and_z_at_300_k_w_per_m_k": [0.15, 0.134, 0.151], "by_temperature_w_per_m_k": {"100 K": 0.136, "150 K": 0.141, "200 K": 0.143, "250 K": 0.144, "300 K": 0.145, "400 K": 0.145, "500 K": 0.145, "600 K": 0.146}}, "notes_on_the_results": {"remarks": ["1 of the 6 melts showed Bragg peaks at first, and ended amorphous only when cooled again, faster.", "1 of the 6 melts ended with crystallites or stacked layers, and is left out."]}, "run_times": ["r²SCAN+rVV10 relaxation, perturbation theory and Allen–Feldman sums in our DFT code (100 atoms): 4,932 s on 16 vCPUs (Intel Xeon)."]}